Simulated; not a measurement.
{"formula": "MnBr2", "space_group": "P-3m1", "property": "relaxed structure and ground state", "method": {"name": "PBE0", "program": "dft", "in_general": "The crystal is relaxed with density functional theory in a plane-wave PAW code, using PBE0, a hybrid functional with a quarter of exact exchange, with spin. DFT starts from a learned potential's guess (PET-MAD or PET-OMat) where that lies near the starting structure, and from the starting structure too where the guess goes far. A few collinear magnetic orders are tried wherever a moment survives, and the relaxation keeps the starting symmetry unless such an order lowers it. All this is at 0 K, for perfectly ordered crystals, without zero-point energy, spin–orbit coupling, a Hubbard U or long-range dispersion forces. Here r²SCAN relaxes each crystal first and searches its magnetic orders. PBE0 then relaxes it again on a coarser k-mesh, and its energy is corrected to the usual mesh by the change that r²SCAN shows between the two. In HSE06, where we tested it, that leaves an error of about 2 meV per atom in an insulator, and up to 20 in a metal. Where both functionals give a crystal no moments and a gap of over 0.15 eV, and r²SCAN shows that the coarser mesh displaces its structure, that is corrected in the same way."}, "structure": {"cell": {"a": 3.887, "c": 7.188}, "sites": [["Mn", "1a", 0, 0, 0], ["Br", "2d", "1/3", "2/3", 0.2096]], "relaxed_in": "PBE0", "starting_structure": "a calculated one from the Materials Project", "before_relaxation": {"space_group": "P-3m1", "cell": {"a": 3.871, "c": 6.483}, "sites": [["Mn", "1a", 0, 0, 0], ["Br", "2d", "1/3", "2/3", 0.2321]]}}, "values": {"volume_Å3_per_atom": 31.34, "density_g_per_cm3": 3.79, "formation_energy_eV_per_atom": -1.345, "band_gap_eV": 5.48, "least_direct_gap_eV": 5.51, "magnetic_order": "antiferromagnetic", "net_spin_moment_μB_per_formula_unit": 0.0, "largest_atomic_spin_moment_μB": 4.57}, "notes_on_the_results": {"notes": ["Relaxed MnBr₂: space group P-3m1, 3 atoms in the primitive cell, 31.34 Å³ per atom, 3.79 g/cm³", "Neighbours: Mn has 6 Br at 2.70 Å [MnBr₆ octahedron]. Br has 3 Mn at 2.70 Å. The shortest Mn–Mn distance is 3.89 Å.", "The strongest bonds, judged by their lengths, form layers, and the shortest contact between those is Br–Br at 4.74 Å.", "DFT ends in this structure both from the starting structure and from a learned potential's guess.", "Formation energy: −1.345 eV per atom, from antiferromagnetic δ-Mn (space group Im-3m, not its usual form) and solid Br₂ (space group Cmce).", "Magnetism: antiferromagnetic, with no net moment. Spins are opposed in 2/3 of the Mn–Mn pairs at 3.89 Å. The moments within atomic spheres, whose radii are about 0.4 of each atom's shortest bond and so grow with it, are Mn ±4.57 μB. r²SCAN searched the magnetic orders from six collinear starts, and its best with opposed spins was then relaxed in PBE0, as were parallel spins. In PBE0 it lies 1.4 meV per Mn below them, give or take 12 on these k-meshes, which is too little to rank them. So that difference isn't given as the energy between orders. In r²SCAN itself, the best order with opposed spins lies 2.8 meV per Mn below parallel spins.", "This order strains the crystal by up to 1.0% and shifts atoms by up to 0.03 Å, which is averaged out in the structure above.", "r²SCAN had relaxed the crystal to 28.11 Å³ per atom.", "Band gap (PBE0): 5.48 eV, indirect. The least direct gap is 5.51 eV. That is in the zone of the magnetic cell, which is 4 times as large as the crystal's primitive cell and folds its bands. On this structure r²SCAN's gap is 3.16 eV, and its least direct gap is 3.19 eV."]}, "run_times": {"this_calculation": ["r²SCAN single point, 16 runs (spin-polarised): from 3 s (3 atoms, 36 k-points) to 8 s (12 atoms, 36 k-points, light settings) on 4 vCPUs, summing to 77 s.", "r²SCAN single point (12 atoms, 120 k-points, spin-polarised): 6 s on 16 vCPUs (AMD EPYC).", "r²SCAN relaxation, 4 runs (3 atoms, spin-polarised): from 4 s (75 k-points, 2 steps) to 11 s (576 k-points, 3 steps) on 4 vCPUs, summing to 29 s.", "r²SCAN relaxation, 2 runs (spin-polarised): 18 s (6 atoms, 288 k-points, 6 steps) and 25 s (12 atoms, 144 k-points, 4 steps) on 16 vCPUs.", "PBE0 single point, 2 runs (spin-polarised): 7 s (3 atoms, 4×4×4 k-mesh) and 14 s (12 atoms, 16 k-points) on 16 vCPUs (AMD EPYC).", "PBEsol+U single point, 2 runs (spin-polarised): 3 s (3 atoms, 36 k-points) and 4 s (12 atoms, 9 k-points) on 4 vCPUs (Intel Xeon).", "PBE0 single point, 2 runs (spin-polarised): 22 s (3 atoms, 4×4×4 k-mesh) and 1.7 min (12 atoms, 16 k-points) on 16 vCPUs (AMD EPYC).", "PBE0 relaxation, 4 runs (spin-polarised): from 17 s (3 atoms, 36 k-points, 4 steps) to 1.8 min (12 atoms, 9 k-points, 6 steps) on 16 vCPUs, summing to 4.4 min.", "r²SCAN single point with band energies, 3 runs (12 atoms, 120 k-points, spin-polarised): from 7 s (bands at 17 k-points) to 24 s (bands at 22 k-points) on 16 vCPUs, summing to 52 s.", "PBE0 single point with band energies (12 atoms, 18 k-points, bands at 5 k-points, spin-polarised): 26 s on 16 vCPUs (AMD EPYC).", "Together these used 2.5 vCPU-hours."]}}